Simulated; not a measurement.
{"material": "amorphous TiO₂", "defect": "interstitial Cl", "method": "These results are calculated by density functional theory, in the hybrid HSE06 unless a key names another functional. The film is modelled by 6 periodic cells, with no surface, which were chosen from 8 for a low energy and a wide gap. First the learned potential PET-MAD-S 1.6 quenched them from the melt at about 50 K/ps, with springs to keep hot anions from pairing. r²SCAN then aged each by keeping whichever of over 100 local disturbances lowered it, and r²SCAN+rVV10 relaxed it to zero stress. Plain r²SCAN then relaxed its atoms once more. Each site is a random hollow of a cell. The film only relaxes about the defect, and isn't melted or annealed with it, so an impurity that was there during growth may be bonded otherwise. The search can move the defect by a bond or more, and to another place at each charge. Our plane-wave PAW DFT code relaxed each charge at fixed volume and spin, first in r²SCAN (500 eV) from distorted starts and from the neighbouring charges' structures, and then in HSE06 (450 eV) from the best of those, at Γ. Spin–orbit coupling and zero-point motion are left out. Charged cells have Kumagai and Oba's correction, and vertical levels that of Gake et al., both in our own code, with the film's dielectric constants from perturbation theory in r²SCAN, at Γ in one to three of its cells.", "known_error": "In our tests, mostly on vacancies, H and main-group guests in oxides and nitrides, a site's thermodynamic level in HSE06 moved by 0.05 eV in VASP at the same structures (root mean square), by 0.2 in a cell four times as large, and by 0.2 with 60% more starts, which moved a mean of six sites by 0.1. Most hardly moved, and a few by 1 eV or more. Those starts moved HSE06's vertical levels by 0.4 eV, and formation energies in both HSE06 and r²SCAN by 0.2, apart from two sites in Si₃N₄. Where we compared them, HSE06's gaps of such cells lay from about 1.5 eV under measured ones (SiO₂ and AlN) to about 1 over (Nb₂O₅), so whether a level near an edge is in a real film's gap isn't settled.", "check_against_measurements": "In HSE06, eleven vertical levels in amorphous oxides were 0.9 eV from measured absorption, photoemission and detrapping energies (root mean square), which misses our bar of 0.6, though an absorption also has the attraction that these leave out. The error in a change was 1.2 eV, against 2.1 for predicting none. HSE06's thermodynamic levels in two silicate glasses failed against redox potentials in melts: under 80% of pairs were in order, and changes were worse than predicting none. A melt compensates each charge and these cells don't, and the errors follow the defect's charge, by about 1 eV for each unit.", "definitions": "A level is the Fermi level at which two relaxed charges are equal in energy, whatever barrier lies between them. A vertical level keeps the atoms of its first charge, and has no attraction between electron and hole. Each method's edges are its own highest filled and lowest empty levels of the same cell with nothing added. They can be tail states, and they and the film's own traps can lie on the miscoordinated atoms that a fast quench leaves. U is the level at which a charge gains an electron less that at which it loses one. It is given only at sites where every carrier is on or beside the defect, so its mean needn't be the difference of the mean levels. A carrier counts as spread if under about half of it lies in a sphere of 15 atoms' volume. So small a cell can't hold a shallow, hydrogen-like state. A state with no unpaired electron is spin-restricted. Each method has its own state of each charge, which is the lowest that it found, except that one with a spread carrier has to be 0.7 eV lower to count, and one with a carrier trapped elsewhere 0.5 eV. Charges that weren't tried can be lower, as the film itself can trap further carriers. A bond is any contact within 0.45 Å of the covalent radii's sum that no third atom bridges at over 80°. Formation energies have the Fermi level at the method's own valence edge, and exchange atoms with Cl₂ molecules. They leave out what the glass itself gained, where undoing the defect shows a gain. An atom's spin or share is that in its Voronoi cell.", "charges_tried": ["+1", "0", "−1"], "site": "2 of 6", "place_angstrom": [1.26, 4.18, 7.16], "the_host_cells_atoms_by_number_of_bonds_in_r2scan": {"O": {"2": 16, "3": 46, "4": 10}, "Ti": {"5": 8, "6": 26, "7": 2}}, "structure_before_relaxing_made_from_the_r2scan_host": {"lattice_angstrom": [[10.793, -0.065, -0.27], [-0.067, 10.968, -0.284], [-0.276, -0.288, 10.715]], "positions_angstrom": {"O1": [7.68, 6.9, 1.8], "O2": [7.91, 8.21, 5.47], "O3": [10.62, 1.47, -0.19], "O4": [2.48, 8.18, 9.56], "O5": [7.06, 0.1, 5.81], "O6": [9.34, 9.24, 10.44], "O7": [0.48, 2.34, 2.52], "O8": [8.64, 2.74, 4.87], "O9": [9.69, 10.28, 5.7], "O10": [10.11, 0.92, 4.14], "O11": [2.57, 9.88, 7.36], "O12": [8.84, 8.46, 7.78], "O13": [8.07, 4.98, 10.7], "O14": [4.33, 8.24, 6.93], "O15": [4.32, 9.82, 9.29], "O16": [4.97, 2.05, 4.67], "O17": [9.86, 8.01, 3.84], "O18": [8.25, 10.81, 8.24], "O19": [2.88, 0.3, 4.16], "O20": [3.62, 3.24, 7.32], "O21": [2.43, 6.11, 8.13], "O22": [8.29, 9.58, 2.93], "O23": [10.29, 6.23, 5.7], "O24": [3.7, 8.66, 4.06], "O25": [3.19, 6.56, 1.28], "O26": [7.42, 1.4, 3.32], "O27": [0.3, 3.58, 5.52], "O28": [8.16, 3.48, 1.76], "O29": [2.38, 2.29, 10.95], "O30": [8.43, 4.74, 6.47], "O31": [6.6, 2.62, 6.76], "O32": [1.12, 6.57, 0.01], "O33": [5.7, 4.17, 8.3], "O34": [7.05, 7.51, 9.61], "O35": [1.03, 5.68, 3.93], "O36": [1.36, 1.11, 6.26], "O37": [6.39, 9.19, 7.71], "O38": [5.96, 7.65, 3.84], "O39": [5.81, 10.2, 2.46], "O40": [5.01, 2.38, 9.98], "O41": [9.69, 2.17, 7.36], "O42": [9.18, 0.67, 1.75], "O43": [7.97, 2.4, 9.58], "O44": [7.0, 10.34, -0.1], "O45": [4.77, 6.48, 9.31], "O46": [5.75, 0.61, 8.55], "O47": [2.72, 3.16, 4.46], "O48": [0.59, 8.34, 7.14], "O49": [8.39, 5.83, 3.86], "O50": [1.73, 4.38, 1.92], "O51": [5.93, 4.85, 0.42], "O52": [4.22, 0.58, 0.74], "O53": [0.42, 10.17, 2.49], "O54": [2.4, 7.18, 5.72], "O55": [1.58, -0.3, 0.36], "O56": [0.13, 0.1, 8.54], "O57": [4.55, 3.57, 2.22], "O58": [5.46, 7.79, 1.02], "O59": [10.3, 5.99, 1.4], "O60": [1.02, 9.45, 4.84], "O61": [9.71, 6.04, 8.53], "O62": [3.93, 5.65, 4.1], "O63": [3.25, 9.34, 1.69], "O64": [4.84, 5.87, 6.65], "O65": [3.21, 4.57, 9.9], "O66": [4.19, 0.79, 6.79], "O67": [9.92, 4.03, 3.16], "O68": [1.45, 7.81, 3.03], "O69": [10.62, 3.69, 10.07], "O70": [6.11, 4.32, 4.86], "O71": [7.11, 6.44, 7.26], "O72": [6.73, 1.64, 0.95], "Ti73": [6.8, 1.71, 5.08], "Ti74": [9.37, 1.26, 8.88], "Ti75": [3.12, 1.49, 5.43], "Ti76": [2.88, 6.72, -0.52], "Ti77": [1.0, 2.9, 0.78], "Ti78": [0.69, 7.38, 4.84], "Ti79": [9.46, 4.66, 4.98], "Ti80": [4.55, 10.14, 7.52], "Ti81": [5.34, 11.38, 10.14], "Ti82": [0.75, 10.3, 6.89], "Ti83": [3.88, 4.9, 8.06], "Ti84": [4.17, 7.09, 5.09], "Ti85": [10.0, 9.93, 3.7], "Ti86": [7.85, 7.73, 3.62], "Ti87": [5.73, 7.37, 8.01], "Ti88": [4.15, 3.65, 0.41], "Ti89": [9.19, 2.19, 3.0], "Ti90": [4.51, 3.84, 3.96], "Ti91": [1.5, 6.31, 1.97], "Ti92": [8.02, 9.75, 6.44], "Ti93": [6.54, 4.63, 6.6], "Ti94": [3.15, 10.07, -0.01], "Ti95": [9.02, 6.75, 7.08], "Ti96": [10.62, 10.78, 0.53], "Ti97": [1.13, 3.84, 3.64], "Ti98": [7.22, 3.37, 0.14], "Ti99": [9.9, 5.3, 10.18], "Ti100": [4.94, 8.68, 2.54], "Ti101": [7.38, 0.04, 2.01], "Ti102": [5.18, 2.3, 7.91], "Ti103": [2.29, 7.95, 7.55], "Ti104": [6.54, 6.63, 0.21], "Ti105": [10.45, 1.89, 5.76], "Ti106": [2.18, 9.62, 3.31], "Ti107": [7.88, 9.18, 9.34], "Ti108": [8.73, 5.3, 2.02], "Cl109": [1.26, 4.18, 7.16]}}, "gap_in_hse06_ev": 4.27, "gap_in_r2scan_ev": 3.01, "levels": [{"charges": "+1/0", "above_valence_edge_in_hse06_ev": 2.83, "below_conduction_edge_in_hse06_ev": 1.44, "above_valence_edge_in_r2scan_ev": 1.74}, {"charges": "0/−1", "above_valence_edge_in_hse06_ev": 1.21, "below_conduction_edge_in_hse06_ev": 3.06, "above_valence_edge_in_r2scan_ev": 0.57}, {"charges": "+1/−1", "above_valence_edge_in_hse06_ev": 2.02, "below_conduction_edge_in_hse06_ev": 2.25, "above_valence_edge_in_r2scan_ev": 1.16}], "vertical_levels": [{"from_charge": "0", "to_charge": "+1", "above_valence_edge_in_hse06_ev": 0.21, "below_conduction_edge_in_hse06_ev": 4.06}, {"from_charge": "0", "to_charge": "−1", "above_valence_edge_in_hse06_ev": 3.45, "below_conduction_edge_in_hse06_ev": 0.82}], "u_by_charge_in_hse06_ev": {"0": -1.62}, "states_in_hse06": [{"charge": "+1", "unpaired_electrons": 0, "carriers": "on or beside the defect", "lowest_of_the_charges_tried_at_fermi_levels": "below 2.02 eV", "formation_energy_in_hse06_ev": -1.18, "formation_energy_in_r2scan_ev": -0.51, "correction_included_in_hse06_ev": 0.21, "bonds_of_the_added_Cl": "O at 1.66, Ti at 3.04 Å", "new_bonds_between_anions": ["O20–Cl109 at 1.66 Å"], "other_minima": [{"uncorrected_energy_over_this_in_hse06_ev": 0.21, "unpaired_electrons": 0}], "unpaired_electrons_tried_in_either_method": [0, 2], "starts": {"HSE06": 2, "r²SCAN": 28}, "largest_force_ev_per_angstrom": 0.031, "relaxed_positions_of_atoms_that_moved_over_0.15_angstrom": {"O19": [2.87, 0.3, 3.85], "O20": [3.15, 3.39, 7.47], "O28": [8.07, 3.51, 1.92], "O31": [6.89, 2.72, 6.71], "O36": [1.42, 0.99, 6.13], "O40": [5.08, 2.44, 10.13], "O43": [7.64, 2.51, 9.51], "O46": [5.55, 0.72, 8.47], "O66": [4.15, 0.21, 6.32], "Ti74": [9.69, 1.01, 8.74], "Ti75": [3.23, 1.29, 5.22], "Ti82": [0.84, 10.21, 6.72], "Ti98": [7.11, 3.43, 0.38], "Ti102": [6.26, 2.39, 8.37], "Cl109": [1.61, 3.21, 8.06]}}, {"charge": "0", "unpaired_electrons": 1, "carriers": "on or beside the defect", "formation_energy_in_hse06_ev": 1.65, "formation_energy_in_r2scan_ev": 1.23, "bonds_of_the_added_Cl": "Ti at 2.44 Å", "atoms_with_most_spin": [{"atom": "Cl109", "spin": 0.56}, {"atom": "O21", "spin": 0.36, "from_the_added_atom_angstrom": 2.2, "bonds": "Ti at 1.95, Ti at 1.97, Ti at 2.06 Å"}], "other_minima": [{"uncorrected_energy_over_this_in_hse06_ev": 0.75, "unpaired_electrons": 1, "carriers": "some trapped elsewhere in the film"}], "unpaired_electrons_tried_in_either_method": [1], "starts": {"HSE06": 3, "r²SCAN": 27}, "largest_force_ev_per_angstrom": 0.049, "relaxed_positions_of_atoms_that_moved_over_0.15_angstrom": {"O4": [2.47, 8.19, 9.72], "O11": [2.5, 9.89, 7.55], "O19": [2.83, 0.29, 3.96], "O20": [4.03, 3.01, 7.47], "O21": [2.53, 6.21, 8.31], "O31": [6.74, 2.76, 6.73], "O32": [1.23, 6.47, 0.02], "O33": [5.86, 4.35, 8.4], "O38": [6.06, 7.67, 3.71], "O40": [5.11, 2.43, 10.12], "O43": [7.79, 2.38, 9.47], "O46": [5.54, 0.65, 8.51], "O48": [0.54, 8.41, 7.38], "O54": [2.23, 7.2, 5.85], "O62": [3.84, 5.65, 4.23], "O65": [3.32, 4.59, 10.0], "O66": [4.15, 0.2, 6.37], "Ti75": [3.23, 1.31, 5.32], "Ti76": [3.04, 6.75, -0.37], "Ti84": [3.93, 7.09, 5.24], "Ti102": [5.58, 2.48, 8.13], "Ti103": [2.21, 8.04, 7.74], "Cl109": [1.62, 4.4, 7.52]}}, {"charge": "−1", "unpaired_electrons": 0, "lowest_of_the_charges_tried_at_fermi_levels": "above 2.02 eV", "formation_energy_in_hse06_ev": 2.85, "formation_energy_in_r2scan_ev": 1.8, "correction_included_in_hse06_ev": -0.18, "bonds_of_the_added_Cl": "Ti at 2.17, Ti at 3.05 Å", "other_minima": [{"uncorrected_energy_over_this_in_hse06_ev": 0.14, "unpaired_electrons": 0}], "unpaired_electrons_tried_in_either_method": [0, 2], "starts": {"HSE06": 2, "r²SCAN": 21}, "largest_force_ev_per_angstrom": 0.026, "relaxed_positions_of_atoms_that_moved_over_0.15_angstrom": {"O5": [7.23, 0.2, 5.86], "O8": [8.4, 2.93, 4.7], "O9": [9.74, 10.08, 5.66], "O19": [2.92, 0.25, 3.79], "O20": [4.03, 3.21, 7.45], "O31": [6.69, 2.77, 6.72], "O33": [5.93, 4.39, 8.43], "O36": [1.64, 1.02, 6.11], "O40": [5.06, 2.45, 10.12], "O41": [9.47, 2.31, 7.31], "O43": [7.74, 2.37, 9.5], "O46": [5.5, 0.71, 8.48], "O48": [0.59, 8.46, 7.31], "O56": [0.22, 0.57, 8.1], "O65": [3.31, 4.62, 9.99], "O66": [4.27, 0.15, 6.25], "O69": [10.42, 3.65, 10.28], "O70": [6.04, 4.47, 4.88], "Ti74": [9.22, 1.39, 8.84], "Ti75": [3.33, 1.25, 5.15], "Ti82": [0.83, 10.3, 6.73], "Ti83": [4.01, 4.99, 8.17], "Ti84": [3.99, 7.13, 5.17], "Ti89": [9.23, 2.08, 3.11], "Ti102": [5.55, 2.56, 8.13], "Ti105": [11.13, 2.13, 6.6], "Cl109": [1.35, 3.51, 8.27]}}]}